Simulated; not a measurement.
{"material": "amorphous Sb₂₄Ge₈S₆₈", "family": "infrared chalcogenide glasses", "design": {"base": "S", "second": "Sb", "second_percent": 24, "third": "Ge", "third_percent": 8, "fourth": null, "fourth_percent": 0}, "nominal_atomic_percent": {"Ge": 8.0, "S": 68.0, "Sb": 24.0}, "method": "One cell of this glass, which learned potentials quenched from the melt and DFT then relaxed. One cell's values scatter about the glass's. The melts were cooled under a load, which was chosen to bring six trial glasses near their measured densities. So fast a quench leaves more disorder than a real glass has, and the composition may really crystallise or unmix. The cells were relaxed in r²SCAN+rVV10 at one k-point, without spin, first by VASP and then more tightly by our DFT code, which moved this cell's atoms by up to 0.03 Å. The density, the neighbours, the spectrum and HSE06's levels are our DFT code's, of the cells as it left them. The moduli, the formation energy and any dielectric constant are VASP's, of the cells as VASP had left them. A cell counts as relaxed if no force is over 0.15 eV/Å. A learned potential proposes how the ions follow a strain or a field, and directions in which it slides are pinned. That can leave one cell's modulus a fifth too high. The moduli are Voigt's averages, an upper bound. Neighbours are counted within 0.4 Å of the sum of their covalent radii but not across four-membered rings, and their means are over the atoms. The mean bond length averages each kind of bond's median. The formation energy is from the elements' crystals and molecules, whose runs had their own cutoff and k-meshes, with no correction. The electrons' responses are plain r²SCAN's. The spectrum is our DFT code's, of independent electrons on a 2×2×2 mesh, with the empty bands raised by HSE06's shift. Tauc's line is fitted where α is 100,000 to 400,000 per cm. The index is at 1550 nm, from that spectrum alone. The index leaves out the defects' absorption, below the Tauc gap or under 0.25 eV in r²SCAN. From that cut up to the foot of the range of Tauc's fit, or to 0.2 eV above the cut if that is higher, ε₂ is capped by a curve of Tauc's form, (1 − cut/E)², which is scaled to meet the spectrum there, so that ε₂ falls to zero with no step. That shape is a choice. The cut, and the share of ε₂ that the cap keeps, are the whole glass's. A nearly gapless cell's index can be a fifth from the others'. In plain r²SCAN this cell's gap is 0.30 eV at Γ, but 0.20 eV on the spectrum's mesh, so a gap at Γ overstates its band gap.", "check_against_measurements": {"summary": "Against measurements on chalcogenide films and glasses, this method's mean error, and its root-mean-square error in a change, were: density 3% low and 4% (32 cases, and 1 with no value); Young's modulus 14% low and 20% (32 cases); index 7% high and 11% (18 cases); dielectric constant κ 4% high and 24% (8 cases, and 2 with no value); Tauc gap 22% low and 29% (27 cases). Over amorphous materials of all sorts, they were 1% high and 2% for 50 bond lengths, and 1% high and 13% for 53 coordination numbers. Between like materials the Tauc gap did no better than predicting no change. There were too few cases to judge dielectric constant κ. No formation energy or thermal conductivity was compared. The check didn't have the cap on the spectrum, or our DFT code's relaxation, spectra and levels, so the errors with those are untested.", "properties": {"density": {"bar": "met", "least_change_taken_as_resolved": "10%"}, "Young's modulus": {"bar": "missed, with an error in a change of 20%, against a bar of 13% and 44% for predicting no change", "least_change_taken_as_resolved": "22%"}, "refractive index": {"bar": "missed, with an error in a change of 11%, against a bar of 3.5% and 22% for predicting no change", "least_change_taken_as_resolved": "13%"}, "mean bond length": {"bar": "missed, with an error in a change of 2.7% among films, against a bar of 2% and 22% for predicting no change", "least_change_taken_as_resolved": "4%"}, "mean coordination number": {"bar": "missed, with an error in a change of 13% (15% among films), against a bar of 10% and 69% for predicting no change", "least_change_taken_as_resolved": "17%"}}, "failed": {"Tauc gap, between like materials": "an error in a change of 29%, against a bar of 9% and 24% for predicting no change"}}, "atoms_in_the_cell": {"Ge": 8, "S": 68, "Sb": 24}, "density_g_per_cm3": 3.339, "youngs_modulus_gpa": null, "mean_coordination": 2.4, "mean_bond_length_angstrom": 2.367, "formation_energy_ev_per_atom": -0.171, "refractive_index": 2.4, "tauc_gap_ev": 2.111, "bulk_modulus_gpa": null, "shear_modulus_gpa": null, "hse06_gap_between_levels_at_gamma_ev": 0.421, "failures": ["It gave no response to a field. As VASP had left it, its ε∞ was very uneven or far too large, as a level in the gap can make it, and is left out."], "structure_from_the_learned_potential": {"cubic_cell_side_angstrom": 14.02, "positions_angstrom": {"Ge": [[7.565, 2.486, 4.008], [10.569, 5.568, 9.659], [13.066, 10.112, 7.842], [1.471, 10.005, 12.501], [12.955, 1.296, 12.159], [7.171, 13.783, 8.989], [13.786, 5.864, 3.525], [6.333, 1.075, 0.948]], "S": [[13.693, 4.288, 1.991], [13.489, 1.265, 9.9], [12.833, 1.051, 1.595], [8.856, 4.549, 10.628], [6.03, 4.065, 8.454], [8.547, 12.616, 7.712], [3.744, 6.437, 4.033], [10.895, 1.966, 12.417], [9.066, 10.449, 12.138], [0.884, 7.458, 2.497], [2.097, 9.363, 7.209], [5.532, 9.575, 12.216], [11.952, 0.183, 9.085], [2.703, 2.687, 8.333], [7.184, 9.263, 9.179], [13.489, 9.987, 11.622], [6.175, 12.655, 10.626], [5.42, 4.062, 10.392], [6.932, 6.629, 2.382], [2.932, 13.124, 8.721], [2.882, 2.435, 1.407], [12.475, 4.658, 10.351], [12.701, 8.071, 7.1], [10.397, 5.531, 7.492], [10.607, 7.705, 10.297], [8.856, 1.138, 5.209], [11.758, 6.683, 4.091], [6.209, 3.081, 14.004], [3.923, 5.775, 0.612], [3.119, 2.934, 4.676], [2.294, 1.03, 11.565], [2.789, 9.881, 4.075], [8.191, 10.685, 13.954], [11.024, 1.483, 7.804], [8.895, 9.2, 1.129], [1.692, 5.48, 9.729], [9.04, 12.241, 3.641], [6.797, 4.143, 5.203], [5.982, 11.289, 2.99], [0.126, 6.39, 13.172], [0.515, 5.412, 5.583], [13.669, 11.708, 6.371], [5.254, 10.933, 6.578], [8.277, 0.218, 0.333], [12.558, 10.061, 3.129], [11.794, 12.246, 5.641], [8.854, 3.46, 2.48], [13.483, 13.302, 12.786], [2.812, 11.727, 12.167], [0.205, 0.987, 6.403], [2.654, 13.291, 2.922], [1.063, 9.986, 8.882], [5.945, 1.169, 3.161], [0.081, 3.068, 12.869], [5.926, 0.75, 7.381], [9.447, 8.823, 4.587], [2.511, 8.275, 11.615], [3.438, 6.347, 9.272], [11.198, 10.698, 8.759], [12.298, 13.515, 4.155], [8.08, 9.886, 5.629], [4.956, 13.573, 0.075], [10.732, 6.637, 2.324], [11.81, 2.995, 4.747], [10.987, 12.25, 0.898], [4.823, 6.004, 10.773], [1.139, 9.902, 0.669], [7.976, 1.364, 10.272]], "Sb": [[3.817, 3.646, 13.504], [8.401, 3.181, 8.627], [7.199, 13.332, 5.772], [5.13, 10.478, 9.973], [8.659, 5.571, 3.785], [5.781, 9.48, 4.629], [7.615, 8.498, 11.436], [2.984, 5.027, 5.86], [2.643, 1.198, 6.434], [3.666, 11.183, 2.143], [13.825, 2.311, 3.454], [3.966, 1.056, 9.738], [2.597, 0.183, 0.534], [5.13, 4.936, 2.633], [1.139, 12.984, 10.737], [2.886, 11.414, 6.015], [0.292, 7.433, 10.929], [11.953, 4.24, 12.758], [13.241, 12.52, 2.008], [10.388, 8.345, 7.904], [9.93, 0.129, 2.231], [13.344, 8.184, 0.726], [12.895, 3.008, 6.939], [10.287, 10.392, 2.765]]}}, "structure_relaxed_by_dft": {"cubic_cell_side_angstrom": 14.139, "positions_angstrom": {"Ge": [[7.609, 2.48, 3.963], [10.87, 5.535, 9.511], [13.214, 10.388, 7.893], [1.476, 10.111, 12.976], [13.098, 1.113, 12.169], [7.191, 14.007, 9.023], [14.129, 5.969, 3.605], [6.436, 0.956, 0.94]], "S": [[0.214, 4.355, 2.145], [13.752, 1.038, 9.94], [12.489, 1.452, 1.545], [9.024, 4.737, 10.508], [6.003, 4.338, 8.423], [8.598, 12.866, 7.745], [3.638, 6.361, 3.792], [10.966, 1.546, 12.185], [9.246, 10.67, 12.363], [0.808, 7.705, 2.484], [2.07, 9.433, 7.213], [5.741, 9.649, 12.205], [12.114, 0.282, 8.973], [2.674, 2.733, 8.459], [7.607, 9.468, 9.276], [13.754, 9.674, 11.744], [6.326, 12.811, 10.679], [5.178, 4.349, 10.303], [6.733, 6.53, 2.107], [3.06, 13.202, 8.84], [2.862, 2.085, 1.293], [12.629, 4.446, 10.315], [12.845, 8.511, 6.826], [10.805, 5.427, 7.337], [11.1, 7.651, 10.203], [8.824, 1.261, 5.343], [11.949, 6.4, 4.093], [6.199, 2.903, 14.021], [3.724, 5.431, 0.409], [3.028, 2.977, 4.731], [2.295, 0.821, 11.682], [2.897, 9.755, 4.176], [8.305, 10.641, 0.04], [11.146, 1.796, 8.04], [9.187, 9.212, 1.176], [1.347, 6.033, 10.021], [9.057, 12.289, 3.782], [6.825, 4.266, 5.073], [6.141, 10.943, 3.024], [13.204, 6.342, 13.482], [0.668, 5.74, 5.723], [13.739, 12.228, 6.624], [5.296, 11.051, 6.618], [8.429, 0.222, 0.369], [12.689, 10.15, 3.371], [11.931, 12.559, 5.68], [8.862, 3.462, 2.423], [13.677, 13.282, 13.012], [2.955, 11.497, 12.112], [0.134, 1.23, 6.424], [3.054, 13.118, 2.966], [1.118, 10.136, 8.896], [6.004, 1.127, 3.16], [14.018, 2.961, 12.974], [5.85, 0.726, 7.425], [9.542, 8.856, 4.744], [2.45, 8.09, 12.924], [3.12, 6.915, 9.585], [11.326, 10.803, 8.906], [12.337, 13.817, 4.202], [8.19, 9.917, 5.842], [5.198, 13.477, 0.035], [11.297, 6.887, 2.236], [11.991, 3.128, 4.708], [11.017, 12.436, 0.984], [4.676, 6.261, 10.824], [0.851, 10.665, 0.86], [7.893, 1.56, 10.275]], "Sb": [[3.796, 3.257, 13.486], [8.324, 3.331, 8.621], [7.218, 13.495, 5.796], [5.468, 10.571, 9.951], [8.393, 5.607, 3.62], [5.924, 9.38, 4.871], [7.916, 8.692, 11.564], [3.095, 5.142, 5.823], [2.553, 1.299, 6.506], [3.814, 10.91, 2.191], [13.96, 2.278, 3.427], [3.964, 1.128, 9.868], [2.836, 13.887, 0.585], [4.979, 4.786, 2.434], [1.406, 12.862, 10.664], [2.933, 11.408, 5.976], [0.394, 7.367, 11.923], [11.768, 3.905, 12.586], [13.323, 13.242, 1.426], [10.626, 8.553, 7.942], [9.931, 0.1, 2.382], [13.053, 8.695, 1.316], [12.948, 3.321, 6.97], [10.354, 10.456, 2.977]]}}, "structure_as_vasp_had_left_it": {"cubic_cell_side_angstrom": 14.123, "positions_angstrom": {"Ge": [[7.603, 2.482, 3.96], [10.845, 5.537, 9.504], [13.208, 10.377, 7.891], [1.473, 10.104, 12.959], [13.08, 1.111, 12.149], [7.181, 13.985, 9.015], [14.117, 5.961, 3.601], [6.434, 0.958, 0.941]], "S": [[0.214, 4.347, 2.135], [13.738, 1.04, 9.919], [12.464, 1.443, 1.537], [8.999, 4.735, 10.506], [5.989, 4.337, 8.412], [8.586, 12.843, 7.731], [3.641, 6.363, 3.792], [10.943, 1.541, 12.164], [9.236, 10.644, 12.36], [0.813, 7.697, 2.472], [2.074, 9.425, 7.206], [5.732, 9.624, 12.198], [12.107, 0.282, 8.955], [2.665, 2.735, 8.445], [7.599, 9.444, 9.267], [13.734, 9.671, 11.724], [6.309, 12.788, 10.673], [5.168, 4.347, 10.284], [6.742, 6.536, 2.109], [3.06, 13.193, 8.824], [2.862, 2.095, 1.289], [12.609, 4.442, 10.302], [12.831, 8.496, 6.824], [10.77, 5.438, 7.325], [11.08, 7.654, 10.203], [8.821, 1.256, 5.337], [11.93, 6.395, 4.079], [6.199, 2.906, 14.0], [3.734, 5.442, 0.41], [3.032, 2.977, 4.718], [2.294, 0.827, 11.671], [2.889, 9.75, 4.166], [8.294, 10.625, 0.043], [11.134, 1.788, 8.028], [9.156, 9.2, 1.183], [1.349, 6.023, 10.003], [9.055, 12.272, 3.806], [6.825, 4.273, 5.075], [6.138, 10.938, 3.021], [13.169, 6.344, 13.461], [0.67, 5.734, 5.723], [13.732, 12.221, 6.618], [5.292, 11.046, 6.612], [8.433, 0.225, 0.378], [12.678, 10.117, 3.382], [11.928, 12.548, 5.679], [8.854, 3.462, 2.41], [13.657, 13.256, 12.988], [2.961, 11.489, 12.098], [0.134, 1.234, 6.404], [3.048, 13.115, 2.965], [1.133, 10.12, 8.888], [5.988, 1.134, 3.16], [13.998, 2.962, 12.962], [5.843, 0.735, 7.416], [9.518, 8.825, 4.743], [2.443, 8.077, 12.907], [3.114, 6.905, 9.571], [11.316, 10.799, 8.905], [12.336, 13.792, 4.198], [8.176, 9.882, 5.842], [5.194, 13.459, 0.035], [11.288, 6.855, 2.221], [11.976, 3.123, 4.697], [11.006, 12.406, 0.996], [4.668, 6.253, 10.806], [0.848, 10.654, 0.866], [7.88, 1.557, 10.271]], "Sb": [[3.796, 3.268, 13.463], [8.314, 3.327, 8.61], [7.201, 13.476, 5.781], [5.454, 10.544, 9.941], [8.407, 5.608, 3.622], [5.906, 9.364, 4.863], [7.909, 8.661, 11.556], [3.102, 5.138, 5.826], [2.56, 1.293, 6.492], [3.811, 10.907, 2.181], [13.949, 2.266, 3.418], [3.967, 1.136, 9.855], [2.828, 13.879, 0.578], [4.99, 4.785, 2.435], [1.404, 12.852, 10.65], [2.926, 11.41, 5.966], [0.386, 7.36, 11.9], [11.741, 3.902, 12.575], [13.318, 13.217, 1.42], [10.606, 8.55, 7.935], [9.936, 0.102, 2.4], [13.031, 8.682, 1.31], [12.937, 3.323, 6.962], [10.343, 10.436, 2.985]]}}, "notes_on_the_results": {"why_null": "Values of youngs_modulus_gpa, bulk_modulus_gpa and shear_modulus_gpa that aren't known to be sound are left out."}, "run_times": ["melt and quench on a learned NEP in LAMMPS, and an anneal on PET-MAD-S 1.6, 6 runs (100 atoms): 1,100 to 1,342 s each on 4 vCPUs (AMD EPYC).", "r²SCAN+rVV10 relaxation in our DFT code, 6 runs (100 atoms): 102 to 236 s each on 8 vCPUs (AMD EPYC, Intel Xeon).", "r²SCAN optical spectrum and HSE06 levels in our DFT code, 6 runs (100 atoms): 73 to 121 s each on 16 vCPUs (AMD EPYC, Intel Xeon)."]}